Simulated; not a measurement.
{"formula": "MgSn3Te4", "space_group": "P4/mmm", "property": "lattice thermal conductivity", "of": {"temperature_K": 300}, "method": {"name": "the phonons' Boltzmann equation with three-phonon, four-phonon and isotope scattering but none by electrons, and wave-like tunnelling between branches, on forces from r²SCAN+rVV10", "program": "The DFT code, phono3py 4.13 and FourPhonon 1.3, with our own scripts for the force constants", "known_error": "In our tests near 300 K, some in PBEsol, crystals that were too anharmonic for this method or had imaginary modes came out at 0.3 to 4 times the measured value."}, "notes": ["The crystal is taken as perfectly ordered, and any mixing of its elements on one kind of site, as in a solid solution, would usually lower the conductivity, and greatly if their masses differ widely.", "An element's sites are numbered in the order in which the structure lists them.", "The supercells' electrons are smeared by 0.2 eV, which weakens any anomaly that comes from the Fermi surface.", "Wavevectors q are in the reciprocal axes of the conventional cell.", "The values leave out spin–orbit coupling."], "caution": "Some of these results are doubtful; see the notes after them.", "values": {"conductivity_W_per_m_K": null}, "structure": {"cell": {"a": 4.432, "c": 12.427}, "sites": [["Mg", "1a", 0, 0, 0], ["Sn", "1b", 0, 0, 0.5], ["Sn", "2h", 0.5, 0.5, 0.2464], ["Te", "1c", 0.5, 0.5, 0], ["Te", "1d", 0.5, 0.5, 0.5], ["Te", "2g", 0, 0, 0.2389]], "relaxed_in": "r²SCAN+rVV10", "starting_structure": "a calculated one from the Alexandria database"}, "ground_state": {"method": "r²SCAN+rVV10", "program": "dft", "energy_above_hull_meV_per_atom": 32, "magnetic_order": "none"}, "notes_on_the_results": {"notes": ["The conductivity isn't settled, since at 300 K the calculated widths of its phonons are on average 21.3% of their frequencies, counting none as over 100%, and we trust this perturbation theory only up to 8%. Without four-phonon scattering, whose calculated rates are unsure once they are so high, the mean width would be 9.7%. The fitted force constants give no imaginary phonon.", "The solution itself came to 1.10 W/(m K), as a mean over directions. That and the figures below may be far off, and count as no values. In our tests, crystals that were too anharmonic mostly came out at 0.4 to 0.9 times their measured conductivities, but CuI at 4 times. The force constants were fitted to the forces in 90 randomly displaced supercells, without the long-range forces of Born charges, which need a gap.", "By direction, the solution came to 1.25 W/(m K) in the plane of a and b, and 0.78 along c.", "In r²SCAN+rVV10 the crystal has no gap, or one of under 0.1 eV. Heat that electrons carry, which is most of a good metal's, is left out, and so is their scattering of phonons. In our test, InAs, InSb and black phosphorus, whose calculated gaps are under 0.1 eV, came within 13% of their measured conductivities. Cu, TiC and θ-TaN came within 15% of the lattice's part in published calculations that have that scattering, but W was 4 times as high. Al was about 2 to 3.5 times as high as published even without it. TiN, HfN, TaC and NbC, which were checked for their high values, were 4 to 9 times as high as published lattice parts.", "The heat capacity is 1.33 MJ/(m³ K). In displacements as large as classical thermal motion's, the cubic forces are 26% of the harmonic ones. The strongest bonds set that figure, which says little of a loosely held atom. Over all the modes, most of which carry little heat, the phonons' widths are on average 21.3% of their frequencies, and would be 9.7% without four-phonon scattering. Four-phonon collisions make 31% of the scattering of those that carry the heat.", "Half of the heat is carried by phonons below 45 cm⁻¹, and nine tenths below 103, in a spectrum that reaches 204. Half is carried by free paths of over 3.6 nm, in modes that hold 4.8% of the heat capacity. Half is carried by phonons that are faster than 1.7 km/s, and half by those that live longer than 2.0 ps. These medians follow whichever modes still carry the heat, so more scattering can raise them.", "By frequency, in steps of 20 cm⁻¹ from zero, the shares of the heat are 17, 27, 18, 13, 14 and 9%, with 3% above 120. By branch, counted from the lowest at each wavevector, the first 6 carry 24, 15, 9, 5, 5 and 4%, and the other 18 together 38%.", "These are the 8 modes with the largest shares of the heat on this mesh of 1,445 wavevectors, each with its number of equivalent wavevectors, its frequency, speed and lifetime, and their joint share: branch 1 at q = (1/17, 0, 0), ×4, 6 cm⁻¹, 1.5 km/s, 170 ps, 3.4%; branch 3 at q = (1/17, 0, 1/5), ×8, 25 cm⁻¹, 4.0 km/s, 6.4 ps, 1.9%; branch 2 at q = (1/17, 1/17, 0), ×4, 9 cm⁻¹, 1.5 km/s, 88 ps, 1.7%; branch 1 at q = (2/17, 1/17, 1/5), ×16, 18 cm⁻¹, 2.8 km/s, 6.2 ps, 1.3%; branch 1 at q = (2/17, 1/17, 0), ×8, 14 cm⁻¹, 1.5 km/s, 42 ps, 1.3%; branch 1 at q = (1/17, 1/17, 1/5), ×8, 11 cm⁻¹, 1.3 km/s, 41 ps, 1.2%; branch 2 at q = (1/17, 0, 1/5), ×8, 16 cm⁻¹, 2.6 km/s, 8.5 ps, 1.1%; branch 1 at q = (2/17, 1/17, 2/5), ×16, 22 cm⁻¹, 2.4 km/s, 6.8 ps, 1.0%. The modes nearest Γ also stand for the longer waves that the mesh misses, so their shares, and those of the lowest frequencies, depend on the mesh. The four-phonon rates are sampled at random, so the lifetime and share of a mode that is scattered mostly that way can be far off.", "It would be 68% higher without four-phonon scattering, the same with one isotope of each element, and 2% lower by relaxation times, which treat every collision as resisting the flow. The rise without four-phonon scattering is more than those collisions' share suggests, partly since it rests on modes with little other scattering, which are sampled coarsely. Tunnelling between modes gives 24% of it, or 0.26 W/(m K), which is left out of the shares of the heat above. Our own correction for the longest sound waves, which phono3py's mesh samples poorly, gives 5% of the conductivity. In grains of 100 nm, whose walls scatter every phonon, it is 1.00 W/(m K), or 91% as much. That includes 0.26 W/(m K) of tunnelling, which was calculated again with the walls' scattering added to the modes' widths. Of the heat in those grains, tunnelling aside, half is carried below 51 cm⁻¹ and nine tenths below 104, and the lowest three branches carry 43%. With tunnelling, the conductivity within such a grain is 1.14 W/(m K) along a, 1.14 along b and 0.71 along c. Tunnelling isn't calculated again for the mean values without four-phonon scattering and with one isotope of each element, but is held at 0.26 W/(m K).", "By the fitted force constants, the lowest optical mode at Γ is 32 cm⁻¹, moving the atoms mostly perpendicular to c, with 65% of its kinetic energy on Sn (65% on Sn2) and 35% on Te (35% on Te3); and the lowest mode of the waves that double the cell, at Z, is 19 cm⁻¹, moving the atoms mostly perpendicular to c, with 52% of its kinetic energy on Te (32% on Te3 and 20% on Te1), 38% on Sn (38% on Sn2) and 10% on Mg. Under 40 cm⁻¹ the fit can be off by tens of cm⁻¹, and can hide a weak instability. A mode can be low because its atoms are heavy, so these shares needn't show which atom is held most loosely.", "At 300 K its phonons are strongly damped. Heat then also shifts their frequencies, which is left out, and can change the value by a third or more.", "A separate calculation of its harmonic spectrum, by frozen waves, found no imaginary mode at its own wavevectors."]}, "run_times": {"this_property": ["Drawing of randomly displaced supercells: 1 s on 4 vCPUs (Intel Xeon).", "r²SCAN+rVV10 single point, 94 runs: from 13 s (24 atoms, 24 k-points) to 65 s (40 atoms, 48 k-points) on 16 vCPUs (AMD EPYC), summing to 64 min.", "phono3py and FourPhonon, phonon Boltzmann transport with three-phonon scattering and randomly sampled four-phonon processes, after a fit of force constants to given forces (8 atoms, 1,445 three-phonon q-points): 2.9 min on 16 vCPUs (Intel Xeon).", "Together these used 18 vCPU-hours."]}}